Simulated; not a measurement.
{"formula": "TlSnIF2", "space_group": "P2_1/m", "property": "spin–orbit splittings at the band edges", "method": {"name": "r²SCAN with spin–orbit coupling", "program": "dft", "known_error": "In our tests on 11 semiconductors with no atom heavier than tellurium, r²SCAN's split-off energies were typically 5% under the measured ones (in Carrier and Wei, arXiv:cond-mat/0403409), while its gaps are usually too narrow, and its spin splittings have had only one test against measurement (Sakano et al., arXiv:1205.3005)."}, "notes": ["The bands, and so the gap, were made self-consistent with spin–orbit coupling, with no atom moved.", "The crystal has an inversion, which with time reversal keeps every level twofold, so no band's spins are split.", "Coordinates of k are in the reciprocal axes of the conventional cell.", "The remaining notes are on the crystal's structure and ground state.", "Without spin–orbit coupling, the gap in r²SCAN+rVV10 of a halide of Tl or Pb is typically about 10% too narrow.", "With spin–orbit coupling a gap in r²SCAN+rVV10 is usually too narrow, so it needn't be nearer the real one than the gap without."], "caution": "The crystal's structure or ground state is in some doubt; see the notes after the results.", "structure": {"cell": {"a": 6.642, "b": 4.383, "c": 9.256, "beta": 101.99}, "sites": [["Tl", "2e", 0.1656, 0.25, 0.4202], ["Sn", "2e", 0.1916, 0.25, 0.9281], ["I", "2e", 0.5924, 0.25, 0.2989], ["F", "2e", 0.9415, 0.25, 0.0551], ["F", "2e", 0.9555, 0.25, 0.7485]], "relaxed_in": "r²SCAN+rVV10", "starting_structure": "a calculated one from the Alexandria database"}, "values": {"r²SCAN_gap_without_the_coupling_eV": 2.65, "r²SCAN_gap_with_the_coupling_eV": 2.39, "valence_top_at": "zone-boundary point k = (0.5, 0, −0.5)", "conduction_bottom_at": "near k = (0.5, 0.44, 0)", "valence_spin_splitting_meV": 0, "valence_spin_splitting_coefficient_α_eV_Å": 0, "conduction_spin_splitting_meV": 0, "conduction_spin_splitting_coefficient_α_eV_Å": 0}, "ground_state": {"method": "r²SCAN+rVV10", "program": "dft", "energy_above_hull_meV_per_atom": 38, "magnetic_order": "none"}, "notes_on_the_results": {"notes": ["Without the coupling, neither edge is a threefold level that lies clear of the other bands, so no split-off energy is given.", "The remaining notes are on the crystal's structure and ground state.", "The crystal's relaxation moved far from the starting structure."]}, "run_times": {"this_property": ["r²SCAN single point, 2 runs (10 atoms): 10 s (36 k-points) and 29 s (144 k-points) on 4 vCPUs (Intel Xeon).", "r²SCAN single point with band energies (10 atoms, 36 k-points, bands at 103 k-points): 13 s on 16 vCPUs (Intel Xeon).", "r²SCAN single point with band energies, 2 runs (10 atoms, 36 k-points): 24 s (bands at 38 k-points) and 27 s (bands at 57 k-points) on 4 vCPUs (Intel Xeon).", "r²SCAN+SOC single point with band energies (10 atoms, 36 k-points, with a search for the band edges over many further k-points): 11 s on 16 vCPUs (Intel Xeon).", "Together these used 12 vCPU-minutes."]}}